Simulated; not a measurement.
{"formula": "CuCl", "space_group": "F-43m", "property": "the elastic constants, and the bulk, shear and Young's moduli", "method": {"name": "small strains, starting from the crystal as relaxed in optB88-vdW", "program": "VASP 6.6.1", "run_in": "optB88-vdW", "as_run": ["VASP strained the relaxed crystal, in optB88-vdW."], "in_general": "The cell is strained slightly along each independent direction, its atoms are relaxed, and the elastic constants are read from the stresses, in the ground state's own method and magnetic order. The moduli are Hill's means for a dense polycrystal at 0 K. They say how a perfect crystal gives at first, and nothing of when it yields or breaks. Our DFT code, VASP or ABINIT gives the forces and stresses, and our own scripts fit the constants to them. Outside our DFT code they also relax the atoms, and they correct VASP's stress for its cutoff."}, "notes": ["VASP strained the relaxed crystal, in optB88-vdW."], "values": {"bulk_modulus_in_GPa": 52, "shear_modulus_in_GPa": 8, "Young's_modulus_in_GPa": 22}, "structure": {"cell": {"a": 5.408}, "sites": [["Cu", "4a", 0, 0, 0], ["Cl", "4c", 0.25, 0.25, 0.25]], "relaxed_in": "optB88-vdW", "starting_structure": "a measured one from the Crystallography Open Database"}, "notes_on_the_results": {"notes": ["Elastic constants in GPa (atoms relaxed under strains of about 1%): C₁₁ = 58.3, C₁₂ = 49.1, C₄₄ = 11.0.", "A polycrystal, by Hill's mean: bulk modulus 52.2 GPa, shear modulus 7.8 GPa, Young's modulus 22.2 GPa, Poisson's ratio 0.43."]}, "run_times": {"this_calculation": ["The learned potential PET-OMat, finite-difference Hessian to precondition DFT's relaxation, 3 runs (2 atoms): 1 to 8 s each on 4 vCPUs (AMD EPYC), summing to 17 s.", "VASP, optB88-vdW relaxation in a fixed cell for the elastic constants, 3 runs (2 atoms, 11×11×11 k-mesh): from 44 s (1 step) to 74 s (3 steps) on 16 vCPUs (AMD EPYC), summing to 3.2 min.", "Together these used 52 vCPU-minutes."]}}